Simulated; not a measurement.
{"film": "amorphous In–Ga–Zn oxide (In:Ga:Zn = 2:3:1)", "defect": "one H in an oxygen vacancy", "method": "Plane-wave PAW DFT in VASP 6.6.1, with the potentials In_d, Ga_d_GW, Zn, O and H, at 450 eV, in a periodic amorphous cell of about 72 metal atoms, made self-consistent at the one k-point (¼, ¼, ¼). Each run begins with a rough one in PBEsol, which in a charged cell gives a BRMIX warning, as it starts from neutral atoms. Every run is a single point at a structure that r²SCAN relaxed in our DFT code, in a cell that a learned potential had quenched. A defect's structure is a minimum from a search about one site. It needn't be the lowest there, nor its charge the stable one. The cell has one defect for about 100 O, and a uniform background cancels any charge. Its O are matched to the perfect film's by the least movement, which also names any vacant site, and a distance from the defect is from the nearest of that site and its H. r²SCAN and LAK are meta-GGAs, and HSE06 is a screened hybrid. A quadrupole coupling, as NMR sees it, is C_Q = eQV_zz/h, where V_zz is the largest principal value in size of the electric field gradient at the nucleus, with the atoms at rest and no spin. η is that tensor's asymmetry, from 0 to 1, and near 1 the sign of C_Q means little. Q is 2.85783 for ²H, −25.58 for ¹⁷O, 772 for ¹¹⁵In, 107 for ⁷¹Ga and 122 for ⁶⁷Zn, in mb (Pyykkö, Mol. Phys. 116, 1328, 2018), the last good to 8%. The cores are frozen, so their polarisation is left out. The atoms described are any H, any hydroxyl's O, the nearest metal to any H on metal and, where electrons are trapped, the nearby metal or pair of metals whose spheres gain most s electrons in r²SCAN. Beside an H, those must also match the metals that hold the electrons in our DFT code. If that leaves no O or no metal, the most changed one is added, which is that within 4 Å whose 1s level the defect moves most, up or down. In, Ga and Zn count as bonded to O within 2.65, 2.35 and 2.5 Å, and to H within 2.45, 2.2 and 2.25, and H to O within 1.3.", "film's_making": "The film is modelled by 8 cubic, periodic and stoichiometric cells of 174 atoms, with no surface and no hydrogen of their own. A learned potential cooled each from a melt, at 10 K/ps from 1,900 to 700 K, at no pressure. r²SCAN relaxed the cells to zero pressure, though a cube keeps a shear stress of about 1 GPa, and aged them: it put a vacancy (neutral, and +2) or a proton at each O, or a hydride beside each metal atom, relaxed, undid that and relaxed again, and kept any form that was over 0.04 eV lower with no O–O or metal–metal bond. A wider search can still find lower ones. A sputtered or ALD film isn't made so, and its structure may differ.", "known_errors": "Against PySCF's r²SCAN with all electrons in 11 small molecules, the gradients at In, Ga and Zn were on average 10 to 12% too small with the usual potentials, and 2 to 4% with semicore ones, which free the next s and p shells. With either they were about 4% too small at O, and 3% too large at H. In four cells of amorphous InGaZnO₄, semicore potentials raised In's by 10%, Ga's by 9% and Zn's by 4%. No value here is corrected for that. In five defects' cells with the usual potentials, a cutoff of 600 eV or four k-points moved an element's in r²SCAN by under 1% on average. No larger cell was tried, and no second code has repeated a film.", "lab_check": "Against seven measured couplings of Zn, Ga and O in crystalline oxides and hydroxides, r²SCAN's median miss was 20%, which misses our bar of 15%, LAK's 20% and HSE06's 18%. r²SCAN's were 20 to 26% too small at three Ga, 43% at the one Zn, and up to 17% too large at three O. With semicore potentials, which we tried afterwards, its median miss was 18%. We found none at In or H, or in a film.", "series": "Quadrupole couplings: single H atoms in oxygen vacancies in amorphous In–Ga–Zn oxide (In:Ga:Zn = 2:3:1)", "cell": {"name": "cell 5, site 133, from a later search", "atoms_with_no_defect": "In24 Ga36 Zn12 O102", "side_Å": 12.95, "film's_density_g/cm³": 5.81}, "charge": "−1", "hydrogen_is": "H on metal", "metals_about_the_vacant_site_in_the_perfect_film": "In2GaZn", "atoms_within_4_Å_of_the_defect_or_described_below,_by_their_numbers_in_this_cell,_xyz_in_Å": "the vacant site: 0.71 0.16 -1.51; H 173: 0.00 0.00 0.00; Zn 68: 0.72 1.53 0.15; In 16: 1.39 -1.17 -0.61; Ga 47: 2.83 -0.15 -2.44; O 91: -1.88 -1.45 -0.57; O 143: 2.35 0.46 0.76; O 86: -1.83 -0.09 2.05; O 138: -1.43 -0.28 -3.28; O 105: -1.47 2.18 -1.07; In 10: -2.43 0.31 -1.47; O 149: 1.15 2.98 -1.05; Ga 51: -1.95 -1.79 1.22; O 81: 0.58 -2.80 -1.76; O 92: -0.10 2.56 1.62; O 117: -0.22 -2.47 1.87; O 127: 2.90 1.13 -3.77; O 74: 0.08 2.56 -3.70; Ga 46: -0.35 3.33 -2.03; O 101: 0.78 0.04 3.41; In 19: -0.92 1.42 3.24; O 95: 4.33 -0.40 -1.14; O 137: 3.18 -1.66 -3.62; Ga 38: 2.56 0.48 2.67; Ga 39: 1.89 2.56 -4.25; O 124: 2.66 -2.78 0.24; O 82: 3.88 2.31 -0.89; In 2: -1.32 -3.41 -1.36; O 152: -3.70 1.22 0.31; In 15: -1.41 1.37 -4.58; In 21: -2.29 3.12 0.66; Ga 34: 0.37 -1.79 3.48; Ga 26: 4.17 0.92 0.26; In 5: 1.68 -3.12 -3.53", "about_this_form": ["A wider search in r²SCAN has since found a lower form at this site and charge.", "In r²SCAN this form's highest filled level lies over the conduction edge or within 0.3 eV of it, so in a larger cell the band may take its electrons.", "Its H is bonded as at charge +1, and metals nearby trap the two further electrons. Except in Ga-rich films with no In, such forms nearly always lie over their site's form at +1 in HSE06, even with the Fermi level at the conduction edge."], "nuclei": [{"nucleus": "²H of atom 173", "is": "an H on metal", "neighbours_(and_how_many_O_each_metal_has)": "Zn at 1.70 Å (3 O), In at 1.91 Å (3 O); nearest O at 2.44 and 2.51 Å", "C_Q_MHz": {"r²SCAN": -0.036, "LAK": -0.037, "HSE06": 0.038}, "η": {"r²SCAN": 1.0, "LAK": 0.97, "HSE06": 0.96}}, {"nucleus": "¹⁷O of atom 152", "is": "the most changed O within 4 Å", "neighbours_(and_how_many_O_each_metal_has)": "Ga at 1.84 Å (4 O), Ga at 1.91 Å (5 O), In at 2.37 Å (5 O), In at 2.39 Å (6 O)", "from_the_defect_Å": 3.91, "in_the_perfect_film": "Ga at 1.83 Å (4 O), Ga at 1.84 Å (4 O), In at 2.24 Å (6 O)", "moved_from_there_Å": 0.19, "in_the_perfect_film_in_r²SCAN": {"C_Q_MHz": 3.78, "η": 0.55}, "C_Q_MHz": {"r²SCAN": 2.59, "LAK": 2.45, "HSE06": 2.71}, "η": {"r²SCAN": 0.45, "LAK": 0.44, "HSE06": 0.46}}, {"nucleus": "⁶⁷Zn of atom 68", "is": "the nearest metal to an H on metal", "neighbours": "O at 1.93, 1.98 and 2.04 Å; H at 1.70 Å; nearest metal In at 2.88 Å", "from_the_defect_Å": 1.7, "in_the_perfect_film": "O at 1.92, 1.98, 2.11, 2.11 and 2.23 Å; nearest metal Ga at 2.92 Å", "moved_from_there_Å": 0.33, "in_the_perfect_film_in_r²SCAN": {"C_Q_MHz": 22.1, "η": 0.85}, "C_Q_MHz": {"r²SCAN": -17.7, "LAK": -18.1, "HSE06": -18.4}, "η": {"r²SCAN": 0.82, "LAK": 0.81, "HSE06": 0.8}}, {"nucleus": "¹¹⁵In of atom 16", "is": "a metal with a share of the trapped electrons", "neighbours": "O at 2.16, 2.21 and 2.33 Å; H at 1.91 Å; nearest metal Ga at 2.55 Å", "from_the_defect_Å": 1.74, "in_the_perfect_film": "O at 2.14, 2.16, 2.19, 2.24, 2.29 and 2.56 Å; nearest metal Ga at 2.91 Å", "moved_from_there_Å": 0.52, "s_electrons_gained_in_r²SCAN": 0.14, "in_the_perfect_film_in_r²SCAN": {"C_Q_MHz": 263, "η": 0.61}, "C_Q_MHz": {"r²SCAN": 175, "LAK": 182, "HSE06": 191}, "η": {"r²SCAN": 0.39, "LAK": 0.48, "HSE06": 0.45}}, {"nucleus": "⁷¹Ga of atom 47", "is": "a metal with a share of the trapped electrons", "neighbours": "O at 1.85, 1.95 and 2.01 Å; nearest metal In at 2.55 Å", "from_the_defect_Å": 2.34, "in_the_perfect_film": "O at 1.81, 1.88, 1.89 and 1.89 Å; nearest metal In at 2.91 Å", "moved_from_there_Å": 0.58, "s_electrons_gained_in_r²SCAN": 0.13, "in_the_perfect_film_in_r²SCAN": {"C_Q_MHz": 21.1, "η": 0.93}, "C_Q_MHz": {"r²SCAN": -26.4, "LAK": -27.7, "HSE06": -28.0}, "η": {"r²SCAN": 0.42, "LAK": 0.43, "HSE06": 0.41}}], "other_atoms_within_4_Å": {"columns": "the atom (and its neighbours), its distance from the defect in Å, C_Q in MHz in the perfect film in r²SCAN, the same here in r²SCAN, LAK and HSE06, and η here in r²SCAN", "rows": ["O 91 (In2Ga) 2.44 4.11 5.50 5.11 5.74 0.68", "O 143 (InGa2Zn) 2.51 -1.00 2.18 2.06 2.32 0.86", "O 86 (InGa2) 2.75 4.87 5.14 4.82 5.37 0.39", "O 138 (In2Ga) 2.82 5.36 4.93 -4.60 5.17 0.95", "O 105 (In2Ga, was In2GaZn) 2.84 4.54 5.79 5.51 6.01 0.24", "In 10 (5 O) 2.85 246 -217 -215 -229 0.19", "O 149 (InGaZn) 2.90 4.64 4.88 4.54 5.07 0.17", "Ga 51 (5 O) 2.92 -13.2 11.8 11.9 12.3 0.84", "O 81 (In3) 2.97 4.07 4.63 4.29 4.90 0.26", "O 92 (In2GaZn) 3.04 -2.11 -2.90 -2.80 -2.98 0.50", "O 117 (Ga3, was InGa3) 3.11 1.99 4.21 3.95 4.39 0.37", "O 127 (Ga2) 3.30 -4.80 -5.29 -5.01 -5.56 0.52", "O 74 (InGa2) 3.31 5.94 5.82 5.39 6.07 0.36", "Ga 46 (4 O) 3.39 -13.4 10.0 10.1 10.3 0.68", "O 101 (In2Ga2) 3.49 2.41 3.67 3.50 3.75 0.61", "In 19 (6 O) 3.66 200 -127 -126 -133 0.98", "O 95 (Ga2Zn2, was InGa2Zn) 3.68 -3.23 2.72 -2.69 2.82 1.00", "O 137 (InGaZn) 3.73 4.84 3.19 2.98 3.32 0.70", "Ga 38 (5 O) 3.73 19.4 12.9 12.9 13.3 0.57", "Ga 39 (4 O) 3.83 -15.2 -16.0 -16.0 -16.8 0.52", "O 124 (In2Zn2) 3.85 2.05 2.03 1.96 2.09 0.08", "O 82 (InGa2) 3.88 5.27 4.70 4.41 4.87 0.23", "In 2 (6 O) 3.90 162 95 95 101 0.93", "In 15 (5 O) 3.92 180 179 178 189 0.37", "In 21 (6 O) 3.93 -109 167 167 175 0.83", "Ga 34 (4 O, was 5 O) 3.93 9.0 11.6 11.7 12.0 0.92", "Ga 26 (5 O) 3.96 -14.1 -9.9 -10.0 -10.5 0.31", "In 5 (5 O) 3.97 -207 219 216 229 0.93"]}, "run_times": ["r²SCAN ground state, with core levels and field gradients, in VASP, 2 runs (174 atoms): 756 to 768 s each on 16 vCPUs (AMD EPYC, Intel Xeon).", "LAK ground state, with core levels and field gradients, in VASP (174 atoms): 954 s on 16 vCPUs (AMD EPYC).", "HSE06 ground state, with core levels and field gradients, in VASP (174 atoms): 3,103 s on 16 vCPUs (Intel Xeon)."]}